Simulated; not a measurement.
{"formula": "Bi12SnO20", "space_group": "I23", "property": "core-level binding energy in X-ray photoemission", "of": {"line": "O 1s"}, "method": {"name": "HSE06 without the valence electrons' spin–orbit coupling, with a core electron taken out of one atom in a supercell of 33 atoms, and the valence electrons relaxed (ΔSCF)", "program": "dft", "known_error": "In our tests without moments, this calculation in HSE06 missed 25 measured lines of B to Ti by 0.45 eV on average, mostly on the low side."}, "notes": ["The hole leaves the supercell charged. The DFT code adds 0.45 eV for its periodic images, with the electrons' permittivity of 5.7 that it gives in r²SCAN.", "Counted from the valence band's top, an energy tells as much of that top as of the atom's charge, and a spectrum that is counted from the Fermi level would lie higher.", "The sites of O are numbered as the structure lists them, and a value without a site is the mean over its atoms.", "The energies are the calculation's own, with no measured line to set their scale. In the supercell, the DFT code's search for a lower state of the electrons was off. Satellites, vibrations and surfaces are left out.", "The remaining notes are on the crystal's structure and ground state.", "With spin–orbit coupling a gap in r²SCAN is usually too narrow, so it needn't be nearer the real one than the gap without."], "caution": "The crystal's structure or ground state is in some doubt; see the notes after the results.", "structure": {"cell": {"a": 10.26}, "sites": [["Bi", "24f", 0.0153, 0.1767, 0.3198], ["Sn", "2a", 0, 0, 0], ["O", "8c", 0.1888, 0.1888, 0.1888], ["O", "8c", 0.3894, 0.3894, 0.3894], ["O", "24f", 0.0119, 0.3661, 0.7455]], "relaxed_in": "r²SCAN", "starting_structure": "a calculated one from the Materials Cloud three-dimensional crystals database, as copied in the data set Massive Atomic Diversity"}, "values": {"binding_energy_from_the_valence_band_top_eV": 526.8, "binding_energy_from_the_valence_band_top_by_site_eV": {"O1": 526.89, "O2": 526.72, "O3": 526.79}, "counted_from": "the valence band's top"}, "ground_state": {"method": "r²SCAN", "program": "dft", "energy_above_hull_meV_per_atom": 16, "magnetic_order": "none"}, "notes_on_the_results": {"notes": ["The same calculation in plain r²SCAN gives a mean of 528.00 eV. Part of that difference is the core's own, and alike in all of the element's crystals.", "The remaining notes are on the crystal's structure and ground state.", "The ground state's band edges weren't searched for again with spin–orbit coupling, so its gap with that may be too wide.", "Without spin–orbit coupling, a wide gap in r²SCAN of an oxide of Bi is typically within about 10% of the measured edge of absorption."]}, "run_times": {"this_property": ["HSE06 single point (33 atoms, 2×2×2 k-mesh): 35 s on 16 vCPUs (AMD EPYC).", "r²SCAN DFPT permittivity and Born charges with their ground state (33 atoms, 32 k-points, 32-point k-mesh for the density and further k-points of its own for the field's response): 36 s on 16 vCPUs (AMD EPYC).", "pydefect, image-charge correction: 1 s on 4 vCPUs (AMD EPYC).", "HSE06 ΔSCF core-level binding energy from a ground state and a spin-polarised core-hole run, 3 runs (33 atoms, 2×2×2 k-mesh): 3.8 to 11 min each on 16 vCPUs (AMD EPYC), summing to 20 min.", "r²SCAN single point (33 atoms, 2×2×2 k-mesh): 12 s on 4 vCPUs (AMD EPYC).", "r²SCAN ΔSCF core-level binding energy from a ground state and a spin-polarised core-hole run, 3 runs (33 atoms, 2×2×2 k-mesh): 17 to 30 s each on 16 vCPUs (AMD EPYC), summing to 64 s.", "Together these used 6.0 vCPU-hours."]}}